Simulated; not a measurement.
{"formula": "PdB2O4", "space_group": "I-42d", "property": "point defect", "of": {"defect": "S on O's site", "site": ["O", "16e", 0.0698, 0.6625, 0.248]}, "method": {"name": "HSE06 supercell at one k-point, with the atoms held where r²SCAN left them after a search in PBEsol, and corrected for its size", "program": "VASP 6.6.1, with our DFT code for the band gap and the permittivities, and pydefect 0.10.1 for the correction"}, "notes": ["An electron that might trap itself beside it wasn't sought. Only the nearest neighbours are listed, so longer bonds may be left out.", "In such a compound of Pd, HSE06's gap may be too wide as well as too narrow, and the levels' depths err with it.", "The remaining notes are on the crystal's structure and ground state.", "In our tests on compounds of Rh, Ir, Pd, Pt or Au with oxygen or a halogen, the gap in r²SCAN was typically 30 to 50% narrower than HSE06's, which may itself be too wide."], "values": {"host_band_gap_eV": 2.92, "stable_charges": [1, 0], "transition_levels": [{"charges": "+1/0", "above_valence_band_eV": 0.65, "below_conduction_band_eV": 2.27}]}, "structure": {"cell": {"a": 11.685, "c": 5.709}, "sites": [["Pd", "4a", 0, 0, 0], ["Pd", "8d", 0.4196, 0.25, 0.125], ["B", "8d", 0.9992, 0.25, 0.125], ["B", "16e", 0.1483, 0.6846, 0.4465], ["O", "8d", 0.2487, 0.25, 0.125], ["O", "8d", 0.5893, 0.25, 0.125], ["O", "16e", 0.0698, 0.6625, 0.248], ["O", "16e", 0.0736, 0.1872, 0.2913]], "relaxed_in": "r²SCAN", "starting_structure": "a measured one from the Crystallography Open Database"}, "ground_state": {"method": "r²SCAN", "program": "our DFT code", "energy_above_hull_meV_per_atom": 0, "magnetic_order": "none"}, "notes_on_the_results": {"notes": ["Charges from +2 to −2 were calculated, in a supercell of 126 atoms whose images lie 11.7 Å apart. There, at one mean-value k-point, away from Γ, VASP relaxed 16 defect structures with PBEsol, and then, with r²SCAN, the best at each charge that the defect held. A relaxation stops, often at its first step in the second functional, once it is predicted to gain under 4 meV more in the first or 8 meV in the second, and that gain is counted. One that runs out of steps may have up to 50 meV left. The size correction (after Kumagai and Oba) uses a static permittivity of 6.3 to 6.5 by axis. Of three sites it is on the one that is lowest at a charge of 0, by 1.43 and 1.45 eV in PBEsol. Its other charges were started only there, and on another site its levels may differ. Of the four sites that O has, only three were calculated.", "VASP then ran HSE06 on three of the defect's structures and on the perfect cell, with the atoms held. Those are the states that were stable in r²SCAN or might become so, and the hybrid hasn't tested any other charge. The valence-band top is the perfect cell's highest level, moved by r²SCAN's step from its k-point to the true top, and the gap of 2.9 eV is HSE06's by our DFT code.", "As the Fermi level rises through the gap, the defect's charge goes from +1 to 0. (+1/0) lies 0.65 eV above the valence-band top and 2.27 eV below the conduction-band bottom. No negative state was found to be stable in the gap.", "Counting from the valence-band top, the study from r²SCAN's energies, in the same gap, has (+1/0) at 1.04 eV.", "At a charge of 0, it has 2 B at 1.83 to 1.87 Å and 1 Pd at 2.15 Å, where O had 2 B at 1.48 Å and 1 Pd at 2.07 Å, and lies 0.4 Å off the site. At a charge of +1, with one unpaired electron and 74% of the atoms' spin on one Pd and one S, it has 2 B at 1.87 to 1.91 Å and 2 Pd at 2.13 to 2.64 Å, where O had 2 B at 1.48 Å and 1 Pd at 2.07 Å, and lies 0.5 Å off the site."], "on_the_method": {"known_error": "This sort of defect wasn't checked systematically, but donors' levels deeper than 0.1 eV were 0.3 eV from measured ones on average, and anion vacancies' 0.5 eV."}}, "run_times": {"this_property": ["Our DFT code, r²SCAN single point (42 atoms, 24 k-points): 22 s on 4 vCPUs (Intel Xeon).", "Our DFT code, HSE06 single point with band energies (42 atoms, 45 k-points, bands at 2 k-points): 4.4 min on 16 vCPUs (Intel Xeon).", "Our DFT code, r²SCAN single point with band energies (42 atoms, 45 k-points, bands at 4 k-points): 27 s on 4 vCPUs (Intel Xeon).", "Our DFT code, r²SCAN DFPT Γ-point phonons, permittivity and Born charges with their ground state (42 atoms, 81 k-points, further k-points of its own for the field's response): 5.7 min on 16 vCPUs (AMD EPYC).", "pydefect, finite-size charge corrections, 21 runs: 2 to 6 s each on 4 vCPUs, summing to 54 s.", "Its runs, timed or not, include those on the perfect crystal, and the semilocal search for the defect's structures."]}}